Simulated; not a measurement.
{"formula": "GeOsS", "space_group": "Pmn2_1", "property": "electric field gradients and quadrupole couplings", "method": {"name": "r²SCAN", "program": "dft", "known_error": "These runs use's own PAW data, which differ from the ground state's."}, "notes": ["The gradients are for atoms at rest. Vzz is the tensor's principal value of largest size. A coupling is the size of eQVzz/h, for the isotope's tabulated quadrupole moment Q (Stone, IAEA, INDC(NDS)-0833, 2021). A site's number counts its element's sites in the structure's order.", "Spin–orbit coupling is left out, which can move the gradients at and beside Os. In our tests it moved some heavy elements' by next to nothing, and Bi's in Bi₂Se₃ by over half.", "The remaining notes are on the crystal's structure and ground state.", "With spin–orbit coupling a gap in r²SCAN is usually too narrow, so it needn't be nearer the real one than the gap without."], "caution": "Some of these results are doubtful; see the notes after them.", "structure": {"cell": {"a": 8.973, "b": 6.089, "c": 5.29}, "sites": [["Ge", "2a", 0, 0.1095, 0], ["Ge", "4b", 0.1591, 0.606, 0.1649], ["Os", "2a", 0, 0.7555, 0.8091], ["Os", "4b", 0.1681, 0.2421, 0.3442], ["S", "2a", 0, 0.37, 0.6542], ["S", "4b", 0.173, 0.873, 0.5101]], "relaxed_in": "r²SCAN", "starting_structure": "a guess, made by putting other elements into another crystal's structure, and relaxing or resizing it with learned potentials"}, "values": {"sites": {"Ge1": {"Vzz_1e21_V_per_m2": -24.9, "asymmetry": 0.29, "isotope": "73Ge", "quadrupole_coupling_size_MHz": 118, "highest_NQR_line_MHz": 19.5}, "Ge2": {"Vzz_1e21_V_per_m2": -24.0, "asymmetry": 0.1, "isotope": "73Ge", "quadrupole_coupling_size_MHz": 114, "highest_NQR_line_MHz": 19.0}, "Os1": {"Vzz_1e21_V_per_m2": 29.3, "asymmetry": 0.59, "Vzz_axis": "along a", "isotope": "189Os", "quadrupole_coupling_size_MHz": 610, "highest_NQR_line_MHz": 323}, "Os2": {"Vzz_1e21_V_per_m2": 30.3, "asymmetry": 0.95, "Vzz_axis": "at 43° to its shortest bond (to S)", "isotope": "189Os", "quadrupole_coupling_size_MHz": 631, "highest_NQR_line_MHz": 359}, "S1": {"Vzz_1e21_V_per_m2": -3.64, "asymmetry": 0.36, "isotope": "33S", "quadrupole_coupling_size_MHz": 6.11, "highest_NQR_line_MHz": 3.12}, "S2": {"Vzz_1e21_V_per_m2": -3.63, "asymmetry": 0.62, "isotope": "33S", "quadrupole_coupling_size_MHz": 6.09, "highest_NQR_line_MHz": 3.23}}}, "ground_state": {"method": "r²SCAN", "program": "dft", "energy_above_hull_meV_per_atom": 0, "magnetic_order": "none"}, "notes_on_the_results": {"notes": ["By Löwdin's projections in the DFT code, Os1's d orbitals hold 7.12 electrons, and dxy + dx²−y² − (dxz + dyz)/2 − dz² is +0.28, with z along the axis of Vzz; Os2's d orbitals hold 7.16 electrons, and dxy + dx²−y² − (dxz + dyz)/2 − dz² is +0.28, with z along the axis of Vzz. These counts move charge from anions to cations, so they compare only between sites with like neighbours, and to about 0.03 electron. A positive imbalance makes Vzz more positive, but uneven p orbitals, which aren't counted, often outweigh it.", "We haven't compared a gradient at Os1 and Os2 with measurement, so the known error doesn't cover it.", "Where the asymmetry is near 1, Vzz's sign and axis say little.", "The remaining notes are on the crystal's structure and ground state.", "At its size, the gap in r²SCAN is typically 20 to 40% too narrow, by our tests, and can be under half the real one."]}, "run_times": {"this_property": ["r²SCAN single point with electric field gradients (18 atoms, 144 k-points): 29 s on 4 vCPUs (Intel Xeon).", "r²SCAN single point (18 atoms, 144 k-points): 90 s on 4 vCPUs (Intel Xeon).", "Together these used 7.9 vCPU-minutes."]}}